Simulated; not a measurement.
{"formula": "MgZnPdF6", "space_group": "P-31c", "property": "phonon spectrum", "method": {"name": "harmonic phonons by finite displacements in r²SCAN", "program": "The DFT code for the forces and phonopy 4.13 for the interpolation, with our own scripts for the force constants and sums", "known_error": "In our tests of r²SCAN on magnetic insulators, mostly with a U, the highest optical frequency at Γ, without any longitudinal shift, was typically 1% from the measured one and at worst 35% (17 crystals), and the entropy, which lacks the spins' part, up to 22% too low (4)."}, "notes": ["The force constants are from frozen waves at 4 distinct wavevectors, on a superlattice that is at least 10 Å across.", "The LO–TO splitting is from Born charges and ε∞ found by perturbation theory with PBEsol+U, on the crystal as relaxed in PBEsol+U, with a U of 3.5 eV on Pd, so the longitudinal modes and the highest frequency are less sure than the rest.", "The optical frequencies at Γ are without the shift of the longitudinal modes.", "The sums over the modes are given whether or not the crystal survives to each temperature, and leave out anharmonicity, thermal expansion and the spins' part.", "An instability between the calculated wavevectors could be missed, as could a weak one to a uniform strain.", "The Debye temperature is that of a Debye spectrum with the same mean frequency, and can lie far from the usual one, which rests on the sound waves.", "The dispersion's lines are in the reciprocal axes of the conventional cell, and run from Γ up to the wave that doubles the primitive cell. A point with * is interpolated, which is least sure for the lowest branches, and can make a real mode imaginary. At ζ = 0 the longitudinal modes have their shift for that direction.", "The remaining notes are on the crystal's structure and ground state.", "r²SCAN can choose the wrong magnetic order, or give one to a crystal that really has none."], "caution": "The crystal's structure or ground state is in some doubt; see the notes after the results.", "values": {"has_imaginary_modes": false, "highest_frequency_cm-1": 534, "optical_frequencies_at_gamma_cm-1": [105, 109, 109, 114, 114, 135, 141, 144, 157, 164, 164, 169, 169, 194, 194, 211, 211, 222, 222, 231, 259, 278, 285, 285, 286, 286, 286, 298, 298, 310, 310, 328, 328, 341, 341, 349, 362, 389, 389, 390, 394, 394, 406, 411, 458, 458, 460, 460, 479, 482, 521], "highest_longitudinal_frequency_at_gamma_cm-1": 534, "frequencies_at_zone_boundary_cm-1": {"A": [58, 58, 58, 58, 78, 78, 132, 132, 151, 151, 151, 151, 164, 164, 180, 180, 180, 180, 217, 217, 217, 217, 241, 241, 285, 285, 286, 286, 286, 286, 303, 303, 303, 303, 334, 334, 334, 334, 367, 367, 392, 392, 392, 392, 400, 400, 459, 459, 459, 459, 481, 481, 523, 523], "M": [72, 78, 98, 104, 110, 110, 110, 120, 123, 124, 145, 150, 154, 156, 167, 175, 186, 188, 192, 209, 235, 241, 244, 251, 252, 264, 275, 285, 286, 286, 295, 300, 304, 325, 336, 342, 345, 357, 358, 361, 382, 392, 398, 403, 417, 431, 441, 449, 455, 458, 459, 485, 492, 527], "L": [82, 82, 98, 98, 105, 105, 115, 115, 132, 132, 140, 140, 154, 154, 166, 166, 187, 187, 208, 208, 234, 234, 244, 244, 274, 274, 278, 278, 283, 283, 295, 295, 311, 311, 339, 339, 351, 351, 361, 361, 383, 383, 405, 405, 423, 423, 444, 444, 458, 458, 470, 470, 510, 510]}, "dispersion_cm-1": {"(ζ, 0, 0)": {"ζ = 0": [0, 0, 0, 105, 109, 109, 114, 114, 135, 141, 144, 157, 164, 165, 169, 169, 194, 194, 211, 222, 222, 226, 231, 259, 278, 285, 285, 286, 286, 286, 298, 298, 310, 321, 328, 328, 341, 344, 349, 362, 389, 389, 390, 394, 406, 411, 442, 458, 458, 460, 479, 482, 521, 534], "ζ = 1/4*": [46, 62, 82, 99, 102, 102, 118, 118, 131, 138, 150, 156, 157, 167, 167, 170, 173, 181, 207, 215, 229, 234, 246, 254, 264, 278, 278, 289, 289, 291, 292, 300, 307, 314, 328, 335, 339, 350, 353, 369, 381, 393, 396, 399, 412, 427, 439, 451, 456, 459, 474, 482, 503, 531], "ζ = 1/2": [72, 78, 98, 104, 110, 110, 110, 120, 123, 124, 145, 150, 154, 156, 167, 175, 186, 188, 192, 209, 235, 241, 244, 251, 252, 264, 275, 285, 286, 286, 295, 300, 304, 325, 336, 342, 345, 357, 358, 361, 382, 392, 398, 403, 417, 431, 441, 449, 455, 458, 459, 485, 492, 527]}, "(ζ, ζ, 0)": {"ζ = 0": [0, 0, 0, 105, 109, 109, 114, 114, 135, 141, 144, 157, 164, 165, 169, 169, 194, 194, 211, 222, 222, 226, 231, 259, 278, 285, 285, 286, 286, 286, 298, 298, 310, 321, 328, 328, 341, 344, 349, 362, 389, 389, 390, 394, 406, 411, 442, 458, 458, 460, 479, 482, 521, 534], "ζ = 1/3*": [87, 87, 100, 100, 104, 105, 109, 109, 121, 133, 133, 139, 144, 162, 180, 180, 186, 186, 200, 200, 242, 242, 247, 257, 258, 258, 267, 273, 280, 280, 305, 310, 310, 322, 333, 333, 350, 351, 351, 379, 387, 387, 397, 411, 411, 424, 446, 446, 455, 455, 478, 478, 490, 520], "ζ = 1/2": [72, 78, 98, 104, 110, 110, 110, 120, 123, 124, 145, 150, 154, 156, 167, 175, 186, 188, 192, 209, 235, 241, 244, 251, 252, 264, 275, 285, 286, 286, 295, 300, 304, 325, 336, 342, 345, 357, 358, 361, 382, 392, 398, 403, 417, 431, 441, 449, 455, 458, 459, 485, 492, 527]}, "(0, 0, ζ)": {"ζ = 0": [0, 0, 0, 105, 109, 109, 114, 114, 140, 144, 155, 157, 164, 164, 169, 169, 194, 194, 211, 211, 222, 222, 231, 259, 278, 285, 285, 286, 286, 286, 298, 298, 310, 310, 328, 328, 341, 341, 362, 375, 389, 389, 390, 394, 394, 406, 458, 458, 460, 460, 479, 482, 519, 521], "ζ = 1/4*": [30, 30, 42, 86, 86, 101, 132, 134, 134, 137, 158, 163, 163, 164, 170, 170, 190, 190, 213, 213, 221, 221, 233, 252, 281, 285, 285, 286, 286, 286, 299, 299, 308, 308, 330, 330, 339, 339, 363, 372, 390, 390, 394, 394, 394, 405, 459, 459, 459, 459, 480, 482, 521, 522], "ζ = 1/2": [58, 58, 58, 58, 78, 78, 132, 132, 151, 151, 151, 151, 164, 164, 180, 180, 180, 180, 217, 217, 217, 217, 241, 241, 285, 285, 286, 286, 286, 286, 303, 303, 303, 303, 334, 334, 334, 334, 367, 367, 392, 392, 392, 392, 400, 400, 459, 459, 459, 459, 481, 481, 523, 523]}}, "density_of_states": {"bin_width_cm-1": 40, "percent_of_modes": [0, 4, 9, 11, 9, 7, 10, 12, 9, 8, 6, 10, 3, 1]}, "mean_frequency_cm-1": 276, "mean_frequency_by_element_cm-1": {"Mg": 348, "Zn": 192, "Pd": 160, "F": 297}, "debye_temperature_of_the_mean_frequency_K": 529, "widest_gap_cm-1": 0, "zero_point_energy_meV_per_atom": 51.3, "vibrational_free_energy_meV_per_atom": {"50 K": 51, "100 K": 49, "200 K": 38, "298 K": 19, "600 K": -81, "1000 K": -271}, "vibrational_entropy_J_per_K_mol_atoms": {"50 K": 1.4, "100 K": 5.7, "200 K": 15.3, "298 K": 23.2, "600 K": 39.1, "1000 K": 51.5}, "isochoric_heat_capacity_J_per_K_mol_atoms": {"50 K": 3.4, "100 K": 9.7, "200 K": 17.8, "298 K": 21.2, "600 K": 23.9, "1000 K": 24.6}, "isochoric_specific_heat_at_298_K_J_per_g_K": 0.614, "mean_on_site_force_constant_N_per_m": {"Mg": 198, "Zn": 185, "Pd": 204, "F": 114}, "rms_displacement_along_one_axis_at_298_K_Å": {"Mg": 0.086, "Zn": 0.088, "Pd": 0.075, "F": 0.102}, "rms_displacement_along_one_axis_at_0_K_Å": {"Mg": 0.051, "Zn": 0.043, "Pd": 0.035, "F": 0.061}, "rms_displacement_by_axis_at_298_K_Å": {"Mg": {"c": 0.097, "perpendicular to c": 0.08}, "Zn": {"c": 0.102, "perpendicular to c": 0.08}, "Pd": {"c": 0.074, "perpendicular to c": 0.076}, "F": {"c": 0.109, "perpendicular to c": 0.099}}}, "structure": {"cell": {"a": 5.219, "c": 9.154}, "sites": [["Mg", "2c", "1/3", "2/3", 0.25], ["Zn", "2d", "2/3", "1/3", 0.25], ["Pd", "2b", 0, 0, 0], ["F", "12i", 0.0061, 0.3524, 0.1341]], "relaxed_in": "r²SCAN", "starting_structure": "a calculated one from the Alexandria database"}, "ground_state": {"method": "r²SCAN", "program": "dft", "energy_above_hull_meV_per_atom": 30, "magnetic_order": "antiferromagnetic"}, "notes_on_the_results": {"notes": ["The zone's boundary is listed only where a wave doubles the cell. The softest mode there has 38% of its kinetic energy on F, 33% on Pd and 22% on Zn, and moves the atoms mostly perpendicular to c.", "The spectrum has no gap wider than 6 cm⁻¹.", "The forces are those of its calculated antiferromagnetic order at 0 K.", "The remaining notes are on the crystal's structure and ground state.", "Without a U, the gap in r²SCAN of a compound with moments on an open d shell can be several times too narrow."]}, "run_times": {"this_property": ["r²SCAN single point, 48 runs (spin-polarised): from 11 s (18 atoms, 144 k-points) to 64 s (36 atoms, 72 k-points) on 16 vCPUs (AMD EPYC), summing to 37 min.", "PBEsol+U single point (18 atoms, 48 k-points, spin-polarised): 9 s on 4 vCPUs (AMD EPYC).", "PBEsol+U single point (18 atoms, 196 k-points, spin-polarised): 9 s on 16 vCPUs (AMD EPYC).", "PBEsol+U relaxation (18 atoms, 48 k-points, spin-polarised, 5 steps): 9 s on 16 vCPUs (AMD EPYC).", "PBEsol+U single point with band energies, 2 runs (18 atoms, 196 k-points, spin-polarised): 12 s (bands at 34 k-points) and 18 s (bands at 73 k-points) on 16 vCPUs (AMD EPYC).", "PBEsol+U DFPT permittivity and Born charges with their ground state (18 atoms, 75 k-points, further k-points of its own for the field's response, spin-polarised): 28 s on 16 vCPUs (AMD EPYC).", "phonopy, phonon spectrum and thermal properties from given force constants (18 atoms): 15 s on 4 vCPUs (Intel Xeon).", "phonopy, phonon density of states from given force constants (18 atoms): 6 s on 4 vCPUs (Intel Xeon).", "phonopy, phonon dispersion from given force constants (18 atoms): 2 s on 4 vCPUs (Intel Xeon).", "Together these used 10 vCPU-hours."]}}